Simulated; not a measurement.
{"formula": "CrRh6Ir", "space_group": "P4/mmm", "property": "relaxed structure and formation energy", "method": {"name": "r²SCAN", "program": "dft", "known_error": "On magnetic metals in our tests, it missed measured formation enthalpies by 0.08 eV per atom and volumes by 2% on average. Its competing phases and elements may have used any of our builds. Put on one zero, their energies agreed within 0.13 meV per atom in nine of ten, but about one magnetic run in fifty ended in another state."}, "notes": ["A learned potential took the relaxation's first steps, and DFT finished it. No distortion of lower symmetry was looked for, except any that an order of spins or orbitals brings, so the crystal may be unstable against one.", "The values with spin–orbit coupling rest on a further run, with no atom moved and the spins started along c. All the others leave it out.", "The hull is built from a list of measured and predicted phases of these elements, in the same method. Most of those were relaxed by a learned potential and then loosely by DFT, which in a few left the potential's cell as it was.", "In our tests the cohesive energies of 22 transition metals missed by 0.4 eV per atom on average, and a compound carries its elements' errors in proportion.", "The states at the Fermi level are averaged over about 0.1 eV.", "A label such as Rh1 counts that element's sites, in the structure's order.", "The formation energy is relative to antiferromagnetic bcc Cr, fcc Rh and fcc Ir.", "Our list of phases has no other structure of this formula, so none was compared.", "r²SCAN puts the magnetic metals Cr, Fe and Co too low in energy beside many of their compounds, so one that has been made can seem unstable, most of all where that element is among its competing phases. In our tests, the formation energies of CoSb, Co₂P, Zr₂Co, HfCo₂, FeGe, FeSi and Cr₃Si lay about 0.1 to 0.2 eV per atom above measured ones, but those of Pt's alloys with Cr or Fe (CrPt₃, FePt, FePt₃ and Fe₃Pt) lay about as far below.", "r²SCAN can give a metal moments that are too large, or that the real one lacks, and can choose the wrong order."], "values": {"formation_energy_eV_per_atom": -0.069, "energy_above_hull_meV_per_atom": 24, "cohesive_energy_eV_per_atom": 5.48, "band_gap_eV": 0.0, "states_at_fermi_level_per_eV_per_atom": 0.95, "unenhanced_sommerfeld_coefficient_mJ_per_K2_per_mol_of_atoms": 2.25, "density_g_per_cm3": 13.03, "volume_Å3_per_atom": 13.72, "magnetic_order": "antiferromagnetic", "kind_of_order_is_decided_in_this_method": true, "net_moment_μB_per_formula_unit": 0.0, "formation_energy_with_spin_orbit_eV_per_atom": -0.075, "band_gap_with_spin_orbit_eV": 0.0, "states_at_fermi_level_with_spin_orbit_per_eV_per_atom": 0.97, "dimensions_of_bonding": 3, "is_polar": false, "nearest_neighbours_Å": {"Cr–Rh": 2.68, "Rh–Ir": 2.68, "Rh–Rh": 2.68}, "neighbours": {"Cr": "12 Rh (4 at 2.68 and 8 at 2.69 Å) [cuboctahedron]", "Rh1": "2 Cr at 2.68 Å, 2 Ir at 2.68 Å and 8 Rh at 2.69 Å [cuboctahedron]", "Rh2": "8 Rh (2 at 2.68 and 6 at 2.69 Å), 2 Ir at 2.69 Å and 2 Cr at 2.69 Å [cuboctahedron]", "Ir": "12 Rh (4 at 2.68 and 8 at 2.69 Å) [cuboctahedron]"}, "shortest_distances_of_other_pairs_Å": {"Cr–Ir": 3.8, "Cr–Cr": 3.81, "Ir–Ir": 3.81}, "lowest_mixture_of_other_formulas": [{"formula": "Rh", "share_of_atoms": 0.5}, {"formula": "CrRh3", "space_group": "Pm-3m", "share_of_atoms": 0.333, "formation_energy_eV_per_atom": -0.155, "structure_is_from": "the Materials Project"}, {"formula": "CrIr3", "space_group": "Pm-3m", "share_of_atoms": 0.167, "formation_energy_eV_per_atom": -0.249, "structure_is_from": "the Materials Project"}], "energy_above_that_mixture_meV_per_atom": 24}, "structure": {"cell": {"a": 5.369, "c": 3.808}, "sites": [["Cr", "1a", 0, 0, 0], ["Rh", "2f", 0, 0.5, 0], ["Rh", "4k", 0.2501, 0.2501, 0.5], ["Ir", "1c", 0.5, 0.5, 0]], "relaxed_in": "r²SCAN", "before_relaxation": {"source": "a calculated one from the Alexandria database", "space_group": "P4/mmm", "cell": {"a": 5.41, "c": 3.835}, "sites": [["Cr", "1a", 0, 0, 0], ["Rh", "2f", 0, 0.5, 0], ["Rh", "4k", 0.2478, 0.2478, 0.5], ["Ir", "1c", 0.5, 0.5, 0]]}}, "run_times": {"relaxation_and_ground_state": ["The learned potential PET-OMat, first guess at the structure, which DFT may not use (8 atoms): 9 s on 4 vCPUs (AMD EPYC).", "r²SCAN single point, 9 runs: from 8 s (8 atoms, 72 k-points, spin-polarised) to 27 s (8 atoms, 784 k-points, spin-polarised) on 4 vCPUs (AMD EPYC), summing to 2.4 min.", "r²SCAN single point, 4 runs (16 atoms, spin-polarised): from 11 s (160 k-points, light settings) to 29 s (420 k-points) on 16 vCPUs (AMD EPYC), summing to 67 s.", "r²SCAN relaxation, 2 runs (spin-polarised): 11 s (8 atoms, 350 k-points, 5 steps) and 24 s (16 atoms, 180 k-points, 4 steps) on 16 vCPUs (AMD EPYC).", "r²SCAN single point with band energies (16 atoms, 420 k-points, bands at 202 k-points, spin-polarised): 66 s on 16 vCPUs (AMD EPYC).", "r²SCAN single point with density of states (16 atoms, 96 k-points, 768-point k-mesh for the density of states, spin-polarised): 44 s on 16 vCPUs (Intel Xeon).", "r²SCAN+SOC single point with density of states (16 atoms, 96 k-points, 768-point k-mesh for the density of states): 93 s on 16 vCPUs (AMD EPYC).", "Together these used 91 vCPU-minutes."]}}